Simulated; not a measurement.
{"formula": "CsSb4O6I", "space_group": "P6/mmm", "property": "spin–orbit splittings at the band edges", "method": {"name": "r²SCAN with spin–orbit coupling", "program": "dft", "known_error": "In our tests on 11 semiconductors with no atom heavier than tellurium, r²SCAN's split-off energies were typically 5% under the measured ones (in Carrier and Wei, arXiv:cond-mat/0403409), while its gaps are usually too narrow, and its spin splittings have had only one test against measurement (Sakano et al., arXiv:1205.3005)."}, "notes": ["The bands, and so the gap, were made self-consistent with spin–orbit coupling, with no atom moved.", "The crystal has an inversion, which with time reversal keeps every level twofold, so no band's spins are split.", "The remaining notes are on the crystal's structure and ground state.", "The gap in r²SCAN+rVV10 is typically 20 to 30% too narrow, by our tests.", "With spin–orbit coupling a gap in r²SCAN+rVV10 is usually too narrow, so it needn't be nearer the real one than the gap without."], "values": {"r²SCAN_gap_without_the_coupling_eV": 2.81, "r²SCAN_gap_with_the_coupling_eV": 2.67, "valence_top_at": "L", "conduction_bottom_at": "Γ", "valence_spin_splitting_meV": 0, "valence_spin_splitting_coefficient_α_eV_Å": 0, "conduction_spin_splitting_meV": 0, "conduction_spin_splitting_coefficient_α_eV_Å": 0}, "structure": {"cell": {"a": 5.774, "c": 9.619}, "sites": [["Cs", "1a", 0, 0, 0], ["Sb", "4h", "1/3", "2/3", 0.2907], ["O", "6i", 0.5, 0, 0.1808], ["I", "1b", 0, 0, 0.5]], "relaxed_in": "r²SCAN+rVV10", "starting_structure": "a calculated one, made by putting other elements into a structure from the Materials Project or the Crystallography Open Database and relaxing it with the learned potential PET-OMat"}, "ground_state": {"method": "r²SCAN+rVV10", "program": "dft", "energy_above_hull_meV_per_atom": 36, "magnetic_order": "none"}, "notes_on_the_results": {"notes": ["Without the coupling, the conduction edge at Γ has three levels within 175 meV. With it, the second pair of levels there lies 166 meV higher than the first, and the third 242 meV higher. The closest fit to one threefold level has a split-off energy of 169 meV. That doesn't count as a value, since the fit misses one of the levels by 36 meV.", "Without the coupling, the valence edge isn't a threefold level that lies clear of the other bands, so it gets no split-off energy."]}, "run_times": {"this_property": ["r²SCAN single point, 2 runs (12 atoms): 9 s (48 k-points) and 27 s (196 k-points) on 4 vCPUs (Intel Xeon).", "r²SCAN single point with band energies, 3 runs (12 atoms, 48 k-points): from 11 s (bands at 15 k-points) to 18 s (bands at 49 k-points) on 4 vCPUs (Intel Xeon), summing to 43 s.", "r²SCAN+SOC single point with band energies (12 atoms, 48 k-points, with a search for the band edges over many further k-points): 20 s on 16 vCPUs (Intel Xeon).", "Together these used 11 vCPU-minutes."]}}